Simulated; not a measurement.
{"formula": "C16H20Mo6N6O22Zn", "space_group": "P-1", "property": "orbital make-up of the electronic states", "method": {"name": "r²SCAN+rVV10, with Löwdin's projections of the states", "program": "our DFT code", "known_error": "In our tests on 61 crystals, our DFT code and VASP agreed within 0.05 eV on a centre and 1 point on a share nine times in ten, but another choice of orbitals often changes a share by 10 to 60% of itself, and typically moves a centre by 0.1 eV, or by 0.3 for an early metal's d and 0.7 for a metal's p."}, "notes": ["Our DFT code projects the states on free atoms' orbitals, made orthogonal by Löwdin's method, and our own script averages over energy, so counts and shares are approximate.", "A shell's centre is the mean energy of the middle 80% of its filled states, over all its element's atoms, and its marks are the means around their 10% and 90% points. Its count includes its share of the bonds, so a formally empty shell has one too.", "What a shell has below the lowest energy that is counted, as in the 2s bands of N, O and F, is left out, so its count can be short.", "In our tests against measurement (in arXiv:1505.05245 and arXiv:2007.11150), r²SCAN put the d states of Zn and Cd 1.6 to 3.2 eV too high.", "Energies are from the valence-band top, and states are counted down to −12 eV, or −17 for Zn 3d. A shell may have gaps between its marks, so its centre is a mean and needn't be a level. Weight in a distant band can pull a mark far out, and the centre too.", "The shares of the highest filled and the lowest empty state are means over any states that are degenerate with them. Those within 0.3 eV can differ, since a flatter band nearby can outweigh that state.", "The rest of the states lies in shells that aren't named, such as most elements' outer s, or in no orbital, as between the atoms. Most metals' empty p shells aren't projected on, so their neighbours' counts and shares take in part of that weight.", "The remaining notes are on the crystal's structure and ground state.", "The gap in r²SCAN+rVV10 is typically 20 to 30% too narrow, by our tests."], "values": {"filled_shells": {"Zn 3d": {"electrons_per_atom": 9.9, "centre_eV": -3.77, "lower_mark_eV": -5.2, "upper_mark_eV": -1.4}, "Mo 4d": {"electrons_per_atom": 3.4, "centre_eV": -4.12, "lower_mark_eV": -5.7, "upper_mark_eV": -2.6}, "C 2p": {"electrons_per_atom": 2.8, "centre_eV": -4.65, "lower_mark_eV": -9.8, "upper_mark_eV": -0.6}, "O 2p": {"electrons_per_atom": 4.8, "centre_eV": -2.57, "lower_mark_eV": -5.4, "upper_mark_eV": -0.8}, "N 2p": {"electrons_per_atom": 3.4, "centre_eV": -5.38, "lower_mark_eV": -10.0, "upper_mark_eV": -0.6}, "H 1s": {"electrons_per_atom": 0.6, "centre_eV": -6.27, "lower_mark_eV": -9.9, "upper_mark_eV": -3.4}}, "shares_within_0.3_eV_of_the_valence_band_top_percent": {"C 2p": 61, "N 2p": 31, "O 2p": 6, "the rest": 1}, "shares_within_0.3_eV_of_the_conduction_band_bottom_percent": {"Mo 4d": 61, "O 2p": 32, "C 2p": 1, "N 2p": 1, "the rest": 5}, "shares_of_the_highest_filled_state_percent": {"C 2p": 59, "N 2p": 37, "O 2p": 2, "Zn 3d": 1, "the rest": 1}, "shares_of_the_lowest_empty_state_percent": {"Mo 4d": 66, "O 2p": 28, "the rest": 5}}, "structure": {"cell": {"a": 7.606, "b": 9.981, "c": 10.202, "alpha": 106.76, "beta": 92.32, "gamma": 99.19}, "sites": [["Zn", "1a", 0, 0, 0], ["Mo", "2i", 0.0065, 0.9044, 0.6189], ["Mo", "2i", 0.3044, 0.1958, 0.6414], ["Mo", "2i", 0.4913, 0.0727, 0.3574], ["C", "2i", 0.1618, 0.7152, 0.8838], ["C", "2i", 0.1693, 0.6079, 0.3], ["C", "2i", 0.1862, 0.6398, 0.0665], ["C", "2i", 0.2155, 0.5393, 0.3918], ["C", "2i", 0.2212, 0.6096, 0.929], ["C", "2i", 0.2253, 0.5693, 0.1672], ["C", "2i", 0.3248, 0.4596, 0.1319], ["C", "2i", 0.3704, 0.3968, 0.2286], ["O", "2i", -0.0015, 0.7278, 0.5933], ["O", "2i", 0.0133, 0.0267, 0.2057], ["O", "2i", 0.0475, 0.1272, 0.5944], ["O", "2i", 0.2535, 0.96, 0.6197], ["O", "2i", 0.2586, 0.088, 0.4102], ["O", "2i", 0.2648, 0.1055, 0.0171], ["O", "2i", 0.3153, 0.2382, 0.8181], ["O", "2i", 0.3346, 0.3556, 0.6055], ["O", "2i", 0.4253, 0.7531, 0.6263], ["O", "2i", 0.4498, 0.993, 0.1836], ["O", "2i", 0.4814, 0.8736, 0.4046], ["N", "2i", 0.094, 0.8043, 0.9853], ["N", "2i", 0.1082, 0.7565, 0.0943], ["N", "2i", 0.316, 0.4381, 0.355], ["H", "2i", 0.0713, 0.8143, 0.185], ["H", "2i", 0.091, 0.691, 0.3338], ["H", "2i", 0.1637, 0.7301, 0.7833], ["H", "2i", 0.1761, 0.5636, 0.4952], ["H", "2i", 0.2779, 0.5215, 0.8692], ["H", "2i", 0.3048, 0.1364, 0.9389], ["H", "2i", 0.3489, 0.3906, 0.4273], ["H", "2i", 0.3519, 0.0561, 0.0466], ["H", "2i", 0.3663, 0.4218, 0.0295], ["H", "2i", 0.4501, 0.3143, 0.2097]], "relaxed_in": "r²SCAN+rVV10", "starting_structure": "a measured one from the Crystallography Open Database"}, "ground_state": {"method": "r²SCAN+rVV10", "program": "our DFT code", "energy_above_hull_meV_per_atom": 155, "magnetic_order": "none"}, "run_times": {"this_property": ["Our DFT code, r²SCAN+rVV10 single point with density of states (71 atoms, 36 k-points, 288-point k-mesh for the density of states): 5.3 min on 16 vCPUs (AMD EPYC)."]}}